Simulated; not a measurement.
{"formula": "Sr2Ge3O8", "space_group": "P2_1/c", "property": "orbital make-up of the electronic states", "method": {"name": "r²SCAN, with Löwdin's projections of the states", "program": "our DFT code", "known_error": "In our tests on 61 crystals, our DFT code and VASP agreed within 0.05 eV on a centre and 1 point on a share nine times in ten, but another choice of orbitals often changes a share by 10 to 60% of itself, and typically moves a centre by 0.1 eV, or by 0.3 for an early metal's d and 0.7 for a metal's p."}, "notes": ["Our DFT code projects the states on free atoms' orbitals, made orthogonal by Löwdin's method, and our own script averages over energy, so counts and shares are approximate.", "A shell's centre is the mean energy of the middle 80% of its filled states, over all its element's atoms, and its marks are the means around their 10% and 90% points. Its count includes its share of the bonds, so a formally empty shell has one too.", "What a shell has below the lowest energy that is counted, as in the 2s bands of N, O and F, is left out, so its count can be short.", "Energies are from the valence-band top, and states are counted down to −12 eV, or −17 for Ge 4s. A shell may have gaps between its marks, so its centre is a mean and needn't be a level. Weight in a distant band can pull a mark far out, and the centre too.", "The shares of the highest filled and the lowest empty state are means over any states that are degenerate with them. Those within 0.3 eV can differ, since a flatter band nearby can outweigh that state.", "The empty d shell of Sr is projected on for the shares, and not for the counts.", "The d shell of Sr is wide enough to take in part of the neighbours' states, so its weight in the filled states can be too high.", "The remaining notes are on the crystal's structure and ground state.", "The gap in r²SCAN is typically 20 to 30% too narrow, by our tests."], "caution": "Some of these results are doubtful; see the notes after them.", "values": {"filled_shells": {"Ge 4s": {"electrons_per_atom": 0.5, "centre_eV": -7.05, "lower_mark_eV": -8.6, "upper_mark_eV": -4.0}, "Ge 4p": {"electrons_per_atom": 1.0, "centre_eV": -3.94, "lower_mark_eV": -6.4, "upper_mark_eV": -1.7}, "O 2p": {"electrons_per_atom": 5.1, "centre_eV": -2.15, "lower_mark_eV": -5.6, "upper_mark_eV": -0.5}}, "shares_within_0.3_eV_of_the_valence_band_top_percent": {"O 2p": 94, "Sr 4d": 3, "the rest": 2}, "shares_within_0.3_eV_of_the_conduction_band_bottom_percent": {"Ge 4s": 22, "O 2p": 16, "Ge 4p": 2, "Sr 4d": 1, "the rest": 60}, "shares_of_the_highest_filled_state_percent": {"O 2p": 96, "Sr 4d": 1, "the rest": 2}, "shares_of_the_lowest_empty_state_percent": {"Ge 4s": 20, "O 2p": 13, "Ge 4p": 1, "the rest": 65}}, "structure": {"cell": {"a": 12.298, "b": 4.594, "c": 14.061, "beta": 93.91}, "sites": [["Sr", "4e", 0.0892, 0.2174, 0.1002], ["Sr", "4e", 0.3567, 0.7255, 0.0277], ["Ge", "4e", 0.1358, 0.175, 0.3846], ["Ge", "4e", 0.2173, 0.6766, 0.2664], ["Ge", "4e", 0.4764, 0.6693, 0.319], ["O", "4e", 0.0077, 0.2494, 0.4206], ["O", "4e", 0.1179, 0.6917, 0.8412], ["O", "4e", 0.1765, 0.1932, 0.7715], ["O", "4e", 0.2234, 0.7287, 0.6503], ["O", "4e", 0.2323, 0.2168, 0.4781], ["O", "4e", 0.3381, 0.7263, 0.3408], ["O", "4e", 0.455, 0.249, 0.075], ["O", "4e", 0.4966, 0.2078, 0.7965]], "relaxed_in": "r²SCAN", "starting_structure": "a calculated one from the Open Quantum Materials Database"}, "ground_state": {"method": "r²SCAN", "program": "our DFT code", "energy_above_hull_meV_per_atom": 33, "magnetic_order": "none"}, "notes_on_the_results": {"notes": ["The rest of the states lies in shells that aren't named, such as most elements' outer s, or in no orbital, as between the atoms. At the conduction-band bottom it is so large that the named shells are a poor description. Most metals' empty p shells aren't projected on, so their neighbours' counts and shares take in part of that weight."]}, "run_times": {"this_property": ["Our DFT code, r²SCAN single point with density of states, 2 runs (52 atoms, 54 k-points, 240-point k-mesh for the density of states): 3.2 to 3.8 min each on 16 vCPUs (AMD EPYC).", "Of these, the runs added for the analysis of the shells (methods run: r²SCAN) used 51 vCPU-minutes.", "Of these, the runs added for the analysis of the band edges (methods run: r²SCAN) used 60 vCPU-minutes.", "A calculation may also rest on runs that weren't added for it."]}}